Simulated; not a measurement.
{"formula": "Zn2FeSbO6", "space_group": "P2_1/m", "property": "magnetic ordering temperature, exchange couplings and magnons", "method": {"name": "r²SCAN linear response, with a classical Monte Carlo", "program": "The DFT code and UppASD 6.0.2", "known_error": "On insulators it came within a fifth of the measured ordering temperature for 10 of 16 in our first test, but within a quarter for only 3 of 11 in a second, where it gave 0.5 to 5 times the measured one."}, "notes": ["The spins are turned slightly, with all the electrons free to relax, and the energy is mapped on E = −Σ J e·e over pairs of unit vectors, so a positive J favours parallel spins.", "The magnons are from linear spin-wave theory without anisotropy.", "The response is on a k-mesh of 54 points, with 412 empty bands and a smearing of 0.05 eV.", "The response leaves out the U with which the crystal was relaxed.", "The Curie–Weiss temperature is much rougher than an ordering temperature, and can have the wrong sign where couplings compete.", "A coupling's neighbours are the number of such pairs that an atom of its first site has, on average.", "With the same couplings, quantum spins S would have mean-field and Curie–Weiss temperatures (S + 1)/S times as large as these classical ones.", "For Cr, Mn, Fe and Ni, r²SCAN's couplings are about 1.1 to 1.7 times too strong (judging by Alaei et al., arXiv:2504.15764). Classical spins order too low, which partly hides that in the temperature.", "The values leave out spin–orbit coupling.", "The remaining notes are on the crystal's structure and ground state.", "In our tests on oxides, the gap in r²SCAN with a U missed measured ones by 0.5 eV on average, and was about as often too wide as too narrow.", "r²SCAN+U can choose the wrong magnetic order, or give one to a crystal that really has none."], "caution": "The crystal's structure or ground state is in some doubt; see the notes after the results.", "values": {"neel_temperature_K": 149, "mean_field_temperature_K": 316, "curie_weiss_temperature_K": -292, "model_keeps_the_order": true, "magnon_bandwidth_meV": 35, "fastest_magnon_speed_km_per_s": 19, "slowest_magnon_speed_km_per_s": 5.8, "mean_spins_with_what_they_induce_μB": {"Fe": 4.88}, "chief_couplings": [{"pair": "Fe–Fe", "distance_Å": 3.81, "neighbours": 2, "spins": "opposed", "J_meV": -33.0}, {"pair": "Fe–Fe", "distance_Å": 5.2, "neighbours": 2, "spins": "opposed", "J_meV": -2.2}, {"pair": "Fe–Fe", "distance_Å": 5.26, "neighbours": 2, "spins": "opposed", "J_meV": -3.9}, {"pair": "Fe–Fe", "distance_Å": 7.62, "neighbours": 2, "spins": "parallel", "J_meV": 1.8}]}, "structure": {"cell": {"a": 5.196, "b": 7.622, "c": 5.257, "beta": 90.25}, "sites": [["Zn", "2e", 0.0113, 0.25, 0.5526], ["Zn", "2e", 0.5214, 0.25, 0.0185], ["Fe", "2a", 0, 0, 0], ["Sb", "2d", 0.5, 0, 0.5], ["O", "2e", 0.6305, 0.25, 0.4215], ["O", "2e", 0.8881, 0.25, 0.9222], ["O", "4f", 0.1794, 0.0668, 0.3268], ["O", "4f", 0.3333, 0.0668, 0.818]], "relaxed_in": "r²SCAN+U (U = 2.5 eV on Fe)", "starting_structure": "a calculated one from the Alexandria database"}, "ground_state": {"method": "r²SCAN+U", "program": "dft", "energy_above_hull_meV_per_atom": 73, "magnetic_order": "antiferromagnetic"}, "notes_on_the_results": {"notes": ["In this calculation it is an insulator.", "All of one atom's couplings add up to: Fe +81.6 meV. In such a sum each counts as positive where it favours this order. The model fades them out between 7 and 14 Å, and each sum is of the faded ones, though the chief couplings are given whole. In the model, parallel spins lie 79 meV per spin above this order, with the structure held.", "In the model this order is stable against every small turn, so no spiral, canting or other order lies lower.", "The remaining notes are on the crystal's structure and ground state.", "Another structure of this formula, one from Alexandria in space group R3, lies 51 meV per atom below the crystal."]}, "run_times": {"this_property": ["r²SCAN single point (40 atoms, 36 k-points, spin-polarised, light settings): 19 s on 16 vCPUs (Intel Xeon).", "r²SCAN single point with exchange couplings (40 atoms, 54 k-points, spin-polarised): 9.3 min on 16 vCPUs (AMD EPYC).", "UppASD, classical Heisenberg Monte Carlo temperature scan with the model's ground state and spin waves (4 spins and 236 couplings per cell, supercells of some thousands of spins): 24 s on 16 vCPUs (AMD EPYC).", "Together these used 2.7 vCPU-hours."]}}